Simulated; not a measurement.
{"formula": "ZnSnP2O7", "space_group": "P-1", "property": "spin–orbit splittings at the band edges", "method": {"name": "r²SCAN with spin–orbit coupling", "program": "dft", "known_error": "In our tests on 11 semiconductors with no atom heavier than tellurium, r²SCAN's split-off energies were typically 5% under the measured ones (in Carrier and Wei, arXiv:cond-mat/0403409), while its gaps are usually too narrow, and its spin splittings have had only one test against measurement (Sakano et al., arXiv:1205.3005)."}, "notes": ["The bands, and so the gap, were made self-consistent with spin–orbit coupling, with no atom moved.", "The crystal has an inversion, which with time reversal keeps every level twofold, so no band's spins are split.", "Coordinates of k are in the reciprocal axes of the conventional cell.", "The remaining notes are on the crystal's structure and ground state.", "The gap in r²SCAN is typically 20 to 30% too narrow, by our tests."], "caution": "The crystal's structure or ground state is in some doubt; see the notes after the results.", "values": {"r²SCAN_gap_without_the_coupling_eV": 4.13, "r²SCAN_gap_with_the_coupling_eV": 4.12, "valence_top_at": "zone-boundary point k = (0.5, 0.5, 0.5)", "conduction_bottom_at": "near k = (0.17, 0.33, 0.17)", "valence_spin_splitting_meV": 0, "valence_spin_splitting_coefficient_α_eV_Å": 0, "conduction_spin_splitting_meV": 0, "conduction_spin_splitting_coefficient_α_eV_Å": 0}, "structure": {"cell": {"a": 6.816, "b": 6.854, "c": 7.269, "alpha": 70.4, "beta": 85.64, "gamma": 73.87}, "sites": [["Zn", "2i", 0.2106, 0.4609, 0.0798], ["Sn", "2i", 0.268, 0.7786, 0.4065], ["P", "2i", 0.1834, 0.3092, 0.7083], ["P", "2i", 0.3653, 0.8359, 0.8269], ["O", "2i", 0.033, 0.28, 0.5862], ["O", "2i", 0.0809, 0.4106, 0.8653], ["O", "2i", 0.2146, 0.834, 0.6846], ["O", "2i", 0.318, 0.0767, 0.8363], ["O", "2i", 0.3329, 0.4303, 0.5905], ["O", "2i", 0.3338, 0.6959, 0.0335], ["O", "2i", 0.413, 0.2179, 0.2352]], "relaxed_in": "r²SCAN", "starting_structure": "a calculated one from the Materials Project"}, "ground_state": {"method": "r²SCAN", "program": "dft", "energy_above_hull_meV_per_atom": 39, "magnetic_order": "none"}, "notes_on_the_results": {"notes": ["Without the coupling, neither edge is a threefold level that lies clear of the other bands, so no split-off energy is given.", "The remaining notes are on the crystal's structure and ground state.", "Another structure of this formula, one from the Materials Project in space group P2_1/c, lies 7 meV per atom below the crystal."]}, "run_times": {"this_property": ["r²SCAN+SOC single point with band energies (22 atoms, 36 k-points, with a search for the band edges over many further k-points): 22 s on 16 vCPUs (AMD EPYC)."]}}